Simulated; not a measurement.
{"fragment": "Si", "formula": "Si", "covered_by": "Si*, 18 in the cell, or 16.1 a nm²", "face": "CoSi₂(111)", "about": "Part of a network of reactions for the thermal atomic layer deposition of CoSi2 on itself. The slab was cut from the crystal at rev-vdW-DF2's lattice (a = 5.349 Å), and is 10.7 Å thick, with its lowest 50% of atoms held and Si outermost. In rev-vdW-DF2 it had the lowest surface energy of 18 endings of 9 low-index faces that aren't polar, each in its smallest cell, at chemical potentials midway between those of the film's equilibria with its two neighbouring solids. In rev-vdW-DF2's tests of this slab with Cl, CO and an adatom, a finer k-mesh than the energies' moved an energy of adsorption by up to 0.02 eV (1.6%), a wider cell (where the site was the same) by 0.01 eV (1.2%), and more held layers by 0.09 eV (7.5%), where the percentages are of those energies' mean size.", "method": "Plane-wave PAW DFT in our DFT code. rev-vdW-DF2 made the structures and vibrations, from starts that learned potentials proposed, and r²SCAN+rVV10, optB88-vdW and RPBE are single points on those structures. optB88-vdW is close kin to rev-vdW-DF2, so their agreement shows little. RPBE has no dispersion, so it binds large fragments too weakly, to the slab and to each other. A star marks what is adsorbed. Energies are electronic, with no zero-point energy unless they say so. PET-MAD ran with D3 dispersion. The slab is Co36Si72, with its lowest 54 atoms held, in a cell of 1.12 nm² by 27.5 Å, with a dipole correction. Its k-mesh is 2×2 shifted for structures and 3×3 shifted for energies, which are extrapolated from a Gaussian smearing of 0.2 eV. Each energy had a search for lower electronic states. rev-vdW-DF2's also tested for a magnet, and the other methods have spin only where it found one. In a bond or a structure the slab's atoms are marked (s) and the layer's (l), and z is from the slab's highest atom under the layer alone. Atoms count as bonded within 1.22 times the sum of their covalent radii plus 0.1 Å, and hollows of different stacking aren't told apart. Wavenumbers are with the slab held still, so by the reduced mass the stretch of a bond to one of its atoms is too low, by up to about half where that atom is much the lighter. The layer is held still too, so the stretch of a heavy atom's bond to one of its light atoms can be several times too low. The layer serves as the surface. Its atoms stay near their places in the lowest arrangement found in which all touch the slab, and none of the slab's moves by over about 1.8 Å. Each energy is taken against that layer alone. Whatever the equation names is added to the whole layer. Whether such a layer would form, or last at a process's temperature, isn't tested here.", "the_layer_alone_in_rev-vdW-DF2": {"copies_by_their_bonds": {"Si to 1 Si": 9, "Si to 1 Co and 3 Si": 9}, "contacts_of_bonding_length_between_copies": {"Si–Si": 27}}, "known_errors": ["Against 9 binding energies of H, O and small molecules on Ru, Rh and Ir, derived from measurements, the mean absolute error was 0.33 eV (29% of the mean size) in rev-vdW-DF2, 0.49 (43%) in r²SCAN+rVV10, 0.33 (29%) in optB88-vdW and 0.29 (25%) in RPBE. In rev-vdW-DF2, all of them were too strong. RPBE's error is mostly that of NH₃ and two alkanes, which it binds too weakly or not at all. In rev-vdW-DF2, 7 differences between them of over 0.2 eV (0.61 on average) were 25% off, and 100% had the right sign. So rev-vdW-DF2 missed our pass mark (0.2 eV and 25%, with differences under 50% off and 85% right in sign). Trends between faces are barely tested. No measured case had a halogen, a precursor or a large ligand, or was on Mo or a compound.", "No measured case had B, Si, P, a bare cluster or a C–C scission, and the error in an energy of formation grows with each atom.", "That check is of clean faces. Among spectators only two values were checked, water's binding among O on Ru and CO's barrier to burning among O on Rh (with 0.44 of a layer, against the measured 0.5), and the mean absolute error was 0.18 eV (20% of the mean size) in rev-vdW-DF2, 0.33 (37%) in r²SCAN+rVV10, 0.18 (21%) in optB88-vdW and 0.27 (30%) in RPBE. These are too few for a pass.", "A lower arrangement may exist. A fragment that is no step's reactant has seldom had such a start.", "Of 161 random states and tops on covered faces, a search twice as long from another seed found one lower by over 0.1 eV for 29 (18%), by 1.12 eV at most, and only a higher one for 25. It found one for 1 of the 2 that had none.", "In 14 random cases with no spin in the narrower cells, VASP's r²SCAN+rVV10 gave the saddles' heights over their two ends within 0.008 eV of this program's on average (1.0% of their mean size), and 0.04 eV at worst."], "search": "The learned potential PET-MAD relaxed 32 starts. Another learned potential relaxed the lowest again, with more starts. DFT relaxed 2 of the proposed structures.", "reaction": "SiH4(g) → Si* + 2 H2(g)", "its_energy_eV": {"covered": {"rev-vdW-DF2": 0.26, "r²SCAN+rVV10": 0.22, "optB88-vdW": 0.39, "RPBE": 0.41, "range": "0.19 eV, 59% of their mean size (0.17 eV without RPBE)", "signs": "agree"}, "clean": {"rev-vdW-DF2": -0.27, "r²SCAN+rVV10": -0.31, "optB88-vdW": -0.08, "RPBE": -0.16}}, "rise_from_the_clean_face_eV": {"rev-vdW-DF2": 0.53, "r²SCAN+rVV10": 0.53, "optB88-vdW": 0.46, "RPBE": 0.57, "range": "0.11 eV, 21% of their mean size (0.07 eV without RPBE)", "signs": "agree"}, "in_rev-vdW-DF2": {"bonded": "Si to 4 Si", "bonded_on_the_clean_face": "Si to 3 Co and 4 Si", "bonds_to_the_slab_Å": {"Si1–Si(l)": [2.51, 2.52, 2.53, 2.53]}, "bader_charge_e": 0.25, "work_function_eV": {"the_layer_alone": 5.13, "with_it": 4.82}, "wavenumbers_cm-1": "200 201 244", "structure_Å": "Si1 0.00 0.00 3.86; Si(l) 0.00 0.00 1.34; Si(l) 0.00 2.17 2.56; Si(l) 1.87 -1.08 2.55; Si(l) -1.88 -1.08 2.56"}, "run_times": ["a search for a fragment's layers with the learned potential PET-MAD (134 atoms): 4,875 s on 16 vCPUs (AMD EPYC).", "anneals by molecular dynamics, and relaxations with a learned potential, and not DFT (126 atoms): 145 s on one shared H100.", "relaxations with a learned potential, and not DFT, 2 runs (126 to 127 atoms): 2 to 3 s each on one shared H100.", "rev-vdW-DF2 relaxation of a slab in our DFT code, 5 runs (126 to 127 atoms): 55 to 201 s each on 16 vCPUs (AMD EPYC, Intel Xeon).", "rev-vdW-DF2 single point on a slab in our DFT code, with a search for lower electronic states, 3 runs (126 to 127 atoms): 25 to 416 s each on 16 vCPUs (AMD EPYC).", "a search for a fragment's poses with the learned potential PET-MAD (127 atoms): 89 s on 16 vCPUs (AMD EPYC).", "r²SCAN+rVV10 single point on a slab in our DFT code, with a search for lower electronic states, 2 runs (126 to 127 atoms): 188 to 417 s each on 16 vCPUs (AMD EPYC, Intel Xeon).", "optB88-vdW single point on a slab in our DFT code, with a search for lower electronic states, 2 runs (126 to 127 atoms): 59 to 60 s each on 16 vCPUs (AMD EPYC).", "RPBE single point on a slab in our DFT code, with a search for lower electronic states, 2 runs (126 to 127 atoms): 55 to 60 s each on 16 vCPUs (AMD EPYC).", "rev-vdW-DF2 force constants of an adsorbate by finite differences in our DFT code (127 atoms): 99 s on 16 vCPUs (AMD EPYC)."]}